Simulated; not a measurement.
{"formula": "Rb3TeSe", "space_group": "P-6", "property": "refractive index and optical absorption", "method": {"name": "r²SCAN+rVV10 by independent particles, moved to HSE06's gap, without excitons, local fields, phonons or spin–orbit coupling", "program": "dft", "known_error": "In our tests on 54 crystals with direct gaps over 1.2 eV, it missed the refractive index measured below the gap by 3% on average, while Abbe numbers were about a quarter too high, and absorption near the edge was often only half the measured."}, "notes": ["Local fields, which are strong in a molecule or a molecular ion, would lower the index most along its bonds, and can halve the birefringence. If p, d or f levels of Te form a band edge, spin–orbit coupling mixes them, which can brighten a weak or forbidden transition, though not one that parity forbids, and can shrink the spread between polarisations.", "The onsets share the error of HSE06's gap. In our tests on 150 semiconductors to which it gave 1 to 4 eV, HSE06 missed the measured gap by 0.3 eV on average, and was up to about 1 eV too narrow in ionic ones.", "The remaining notes are on the crystal's structure and ground state.", "The gap in r²SCAN+rVV10 is typically 20 to 30% too narrow, by our tests."], "caution": "Some of these results are doubtful; see the notes after them.", "structure": {"cell": {"a": 9.126, "c": 5.725}, "sites": [["Rb", "3j", 0.0375, 0.4254, 0], ["Rb", "3k", 0.2823, 0.2423, 0.5], ["Te", "1a", 0, 0, 0], ["Te", "1d", "1/3", "2/3", 0.5], ["Se", "2i", "2/3", "1/3", 0.2894]], "relaxed_in": "r²SCAN+rVV10", "starting_structure": "a guess, made by putting other elements into another crystal's structure, and relaxing or resizing it with learned potentials"}, "values": {"refractive_index_at_long_wavelengths": 1.96, "electronic_permittivity": 3.86, "refractive_index_at_589_nm": 2.08, "refractive_index_at_589_nm_by_polarisation": {"across c": 2.01, "along c": 2.21}, "birefringence_at_long_wavelengths": 0.162, "birefringence_at_589_nm": 0.201, "abbe_number": null, "onset_of_direct_absorption_at_1_per_μm_eV": 3.26, "onset_above_band_gap_eV": 1.34, "onset_of_direct_absorption_at_10_per_μm_eV": 4.06, "direct_absorption_at_589_nm_per_μm": 0, "efficiency_of_an_ideal_solar_cell_0.5_μm_thick_by_direct_absorption_percent": 5.5}, "ground_state": {"method": "r²SCAN+rVV10", "program": "dft", "energy_above_hull_meV_per_atom": 2, "magnetic_order": "none"}, "notes_on_the_results": {"notes": ["Every transition is moved up by 0.56 eV, which makes the least direct gap 2.30 eV, as in HSE06. The band gap in HSE06 is 1.92 eV, and without phonons nothing is absorbed between the two.", "The transition across r²SCAN+rVV10's least direct gap, at H, is forbidden or nearly so: its Kane energy 2|p|²/m is under 0.01 eV. The first transition at that point whose mean Kane energy is 1 eV or more lies 1.81 eV higher.", "Direct absorption that is under 1 per μm, but can still matter in a thick piece, begins at the least direct gap of 2.30 eV.", "Some polarisation reaches 1 per μm at 2.33 eV, but from 2.37 to 3.25 eV none does, and only at 3.26 eV do they all. By axis, it is first reached at 2.33 eV across c and 3.26 eV along c. In between, the strongest absorption falls back to 0.33 per μm, at 2.70 eV.", "Up to 9 eV, the mean ε₂, smoothed by 0.1 eV, has peaks of 4.7 at 4.2 eV, 8.4 at 4.9 eV and 2.9 at 7.5 eV.", "The mean index rises by 0.0860 from 656 to 486 nm, for an Abbe number of 12.6, which doesn't count, since the crystal absorbs at or near those wavelengths.", "Sunlight (AM1.5G) offers 16.4 mA/cm² above the band gap of 1.92 eV, of which a film 500 nm thick on a mirror, with no reflection at its front, absorbs 3.8 by direct transitions. With only the radiative loss of a perfect absorber with that gap, a film's efficiency would be 5.5%. With so indirect a gap a real film also absorbs with a phonon's help, as silicon does, and could be far more efficient.", "Spin–orbit coupling, which is left out, narrows the least direct gap by 0.20 eV, and may move the onsets by as much. The absorption at 589 nm could then be much stronger.", "A weaker band lies below the main absorption, and the onset at 1 per μm may be either's.", "The remaining notes are on the crystal's structure and ground state.", "Learned potentials relaxed some other structures of this formula and put them higher, and DFT didn't calculate them, so one may still be lower."]}, "run_times": {"this_property": ["HSE06 single point with band energies (10 atoms, 45 k-points, bands at 5 k-points): 30 s on 16 vCPUs (AMD EPYC).", "r²SCAN+rVV10 single point with independent-particle optics (10 atoms, 45 k-points, 128 bands, k·p interpolation between the k-points): 25 s on 4 vCPUs (AMD EPYC).", "r²SCAN+rVV10 single point with independent-particle optics (10 atoms, 45 k-points, 1 k-point for the optics, 23 empty bands): 17 s on 4 vCPUs (AMD EPYC).", "Together these used 11 vCPU-minutes."]}}